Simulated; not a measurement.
{"formula": "NiPdZn4", "space_group": "C2/m", "property": "electric field gradients and quadrupole couplings", "method": {"name": "r²SCAN", "program": "our DFT code", "known_error": "In our tests on 74 crystals, 83 quadrupole couplings of various elements lay typically 10% from the measured ones, and within 25% four times in five, though small ones can be far off."}, "notes": ["The gradients are for atoms at rest. Vzz is the tensor's principal value of largest size. A coupling is the size of eQVzz/h, for the isotope's tabulated quadrupole moment Q (Stone, IAEA, INDC(NDS)-0833, 2021). A site's number counts its element's sites in the structure's order.", "The gradient at Pd is what is left of large parts that cancel. In our repeats of gradients over 0.3 × 10²¹ V/m² that passed our other checks, our DFT code's and VASP's sizes differed by over a quarter at 3 of 36 sites of Pd and 12 of 55 of Pt.", "The gradient at Ni is less sure than the known error says. In our repeats of gradients over 0.3 × 10²¹ V/m² that passed our other checks, our DFT code's and VASP's sizes differed by over a quarter at 17 of 48 sites of Ni and 12 of 44 of Ir, against 4% of all others."], "caution": "Some of these results are doubtful; see the notes after them.", "values": {"sites": {"Ni": {"Vzz_1e21_V_per_m2": -0.79, "asymmetry": 0.88, "isotope": "61Ni", "quadrupole_coupling_size_MHz": 3.08, "highest_NQR_line_MHz": 1.73}, "Pd": {"Vzz_1e21_V_per_m2": -4.05, "asymmetry": 0.75, "isotope": "105Pd", "quadrupole_coupling_size_MHz": 64.7, "highest_NQR_line_MHz": 17.8}, "Zn1": {"Vzz_1e21_V_per_m2": 1.89, "asymmetry": 0.51, "Vzz_axis": "along c (towards a neighbouring Zn)", "isotope": "67Zn", "quadrupole_coupling_size_MHz": 5.58, "highest_NQR_line_MHz": 1.6}, "Zn2": {"Vzz_1e21_V_per_m2": 1.56, "asymmetry": 0.01, "Vzz_axis": "along c (towards a neighbouring Zn)", "isotope": "67Zn", "quadrupole_coupling_size_MHz": 4.6, "highest_NQR_line_MHz": 1.38}}}, "structure": {"cell": {"a": 8.497, "b": 3.589, "c": 5.448, "beta": 108.57}, "sites": [["Ni", "2a", 0, 0, 0], ["Pd", "2c", 0, 0, 0.5], ["Zn", "4i", 0.3348, 0, 0.1588], ["Zn", "4i", 0.3392, 0, 0.6802]], "relaxed_in": "r²SCAN", "starting_structure": "a calculated one from the Alexandria database"}, "ground_state": {"method": "r²SCAN", "program": "our DFT code", "energy_above_hull_meV_per_atom": 52, "magnetic_order": "none"}, "notes_on_the_results": {"notes": ["At Ni and Pd, a coarser mesh of k-points may change the gradient by up to a quarter, or by 0.04 × 10²¹ V/m² where it is small.", "Where the asymmetry is near 1, Vzz's sign and axis say little."]}, "run_times": {"this_property": ["Our DFT code, r²SCAN single point with electric field gradients, 2 runs (6 atoms): 18 s (2,304 k-points) and 26 s (4,992 k-points) on 16 vCPUs (AMD EPYC)."]}}